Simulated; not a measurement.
{"formula": "Li2PtH6", "space_group": "Fm-3m", "property": "point defect", "of": {"defect": "Mg on Li's site"}, "method": {"name": "DD-RSH-CAM supercell at one k-point, with the atoms held where r²SCAN left them after a search in PBEsol, and corrected for its size", "program": "VASP 6.6.1, with our DFT code for the band gap and the permittivities, and pydefect 0.10.1 for the correction", "known_error": "Seventeen donors' levels were 0.19 eV from measured ones on average, but the six deeper than 0.1 eV were 0.4 off and the worst 1.7."}, "notes": ["Charges from +1 to −1 were calculated, in a supercell of 72 atoms whose images lie 9.5 Å apart. There, at one mean-value k-point, away from Γ, VASP relaxed eleven defect structures with PBEsol, and then, with r²SCAN, the best at each charge that the defect held. A relaxation stops, often at its first step in the second functional, once it is predicted to gain under 4 meV more in the first or 8 meV in the second, and that gain is counted. One that runs out of steps may have up to 50 meV left. The size correction (after Kumagai and Oba) uses a static permittivity of 12.3.", "The remaining notes are on the crystal's structure and ground state.", "The gap in r²SCAN is typically 20 to 30% too narrow, by our tests."], "caution": "Some of these results are doubtful; see the notes after them.", "structure": {"cell": {"a": 6.692}, "sites": [["Li", "8c", 0.25, 0.25, 0.25], ["Pt", "4a", 0, 0, 0], ["H", "24e", 0.2436, 0, 0]], "relaxed_in": "r²SCAN", "starting_structure": "a calculated one from the Materials Project"}, "values": {"stable_charges": null, "transition_levels": null}, "ground_state": {"method": "r²SCAN", "program": "our DFT code", "energy_above_hull_meV_per_atom": 0, "magnetic_order": "none"}, "notes_on_the_results": {"notes": ["VASP then ran DD-RSH-CAM on three of the defect's structures and on the perfect cell, with the atoms held. Those are the states that were stable in r²SCAN or might become so, and the hybrid hasn't tested any other charge. The valence-band top is the perfect cell's highest level, moved by r²SCAN's step from its k-point to the true top, and the gap of 4.9 eV is DD-RSH-CAM's by our DFT code. These values leave out spin–orbit coupling, which narrows the ground state's gap by 0.06 eV. DD-RSH-CAM's share of exact exchange falls from 100% at short range to 26% at long range, which is the inverse of the crystal's electronic permittivity, and is half way between at 0.4 Å. Where a band edge is made of d levels whose shell isn't full, DD-RSH-CAM's gap can be far too wide: by 1 to 3 eV in the monoxides from MnO to NiO (Liu et al., 2020, J. Phys.: Condens. Matter 32, 015502). In our tests it is 0.7 eV too wide in TiO₂, whose shell is empty, and in LiCoO₂, whose cobalt has no moment, it is 6.5 eV where HSE06 gives 4.2.", "Its levels in DD-RSH-CAM aren't settled, since at a charge of 0 a carrier has a wide orbital, which in so small a cell gains up to 0.6 eV too much by exchange with itself.", "Counting from the valence-band top, the study from r²SCAN's energies, in HSE06's gap of 3.9 eV, has (+1/0) shallow, about 0.034 eV from the conduction-band bottom by a hydrogen-like model.", "These further numbers aren't settled. By DD-RSH-CAM's own states, at +1, 0 and −1, (+1/0) lies 0.05 eV below the conduction-band bottom. The energy of so spread an electron depends on the cell. At its one k-point, the perfect crystal's lowest empty level lies 0.90 eV above the conduction-band bottom, and the electron gains up to 0.55 eV by exchange with itself."]}, "run_times": {"this_property": ["Our DFT code, r²SCAN DFPT permittivity and Born charges with their ground state (9 atoms, 5×5×5 k-mesh, further k-points of its own for the field's response): 6 s on 4 vCPUs (AMD EPYC).", "Our DFT code, RPA@r²SCAN dielectric matrix at one q-point with its ground state (9 atoms, 2×2×2 k-mesh, 672 empty bands, 150 eV screening cutoff): 9 s on 4 vCPUs (Intel Xeon).", "Our DFT code, DD-RSH-CAM single point (9 atoms, 4×4×4 k-mesh): 6 s on 16 vCPUs (Intel Xeon).", "Our DFT code, DD-RSH-CAM's screened stand-in single point with band energies (9 atoms, 4×4×4 k-mesh, bands at 2 k-points): 8 s on 16 vCPUs (Intel Xeon).", "Our DFT code, HSE06 single point with band energies (9 atoms, 4×4×4 k-mesh, bands at 2 k-points): 4 s on 16 vCPUs (Intel Xeon).", "Our DFT code, r²SCAN single point with band energies (9 atoms, 6×6×6 k-mesh, bands at 4 k-points): 3 s on 4 vCPUs (AMD EPYC).", "Our DFT code, r²SCAN DFPT Γ-point phonons, permittivity and Born charges with their ground state (9 atoms, 5×5×5 k-mesh, 6×6×6 k-mesh for the field's response in a reduced basis, 10×10×10 k-mesh for the sum of the electric susceptibility): 71 s on 4 vCPUs (Intel Xeon).", "pydefect, finite-size charge corrections, 13 runs: 2 to 4 s each on 4 vCPUs, summing to 36 s.", "Its runs, timed or not, include those on the perfect crystal, and the semilocal search for the defect's structures."]}}